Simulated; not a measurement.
{"formula": "LaYIn2", "space_group": "Fm-3m", "property": "optical response and colour of a metal", "method": {"name": "r²SCAN", "program": "dft", "known_error": "In our tests on 21 metals, its reflectance near 633 nm missed the measured one by 4 percentage points in the median, but by 19 to 28 in copper, TiN and AuAl₂, and in an earlier test by 38 in VN."}, "notes": ["The spectrum is that of independent particles, without local fields or spin–orbit coupling. The free electrons' damping isn't calculated, but taken as 0.1 eV. The transitions between bands are smeared by 0.1 eV, and their lifetimes, which would smooth peaks and dips, are left out.", "A reflectance is a flat surface's at normal incidence, and the colour is that of its mirror reflection in daylight. They and ε are means over polarisations. The film is free-standing and has that mean ε, and the sunlight is AM1.5G. The sphere is far smaller than the wavelength, and a value for a range is a mean over photon energy. The dip is the lowest clear local minimum from 390 to 750 nm, and its place is only rough.", "r²SCAN misplaces the f levels of La, so the transitions from or to them are unreliable.", "The lowest plasmon is taken as the first energy at which ε₁ rises through zero with an ε₂ under 2, or under 5 if that zero is sharp. The strongest peak of energy loss can lie far higher. Over 8 eV ε₁ often grazes zero, so the plasmon can be many eV wide, and another zero could have counted. Its energy hasn't been tested against measurement."], "values": {"unscreened_plasma_energy_of_free_electrons_eV": 3.65, "lowest_plasmon_eV": 10.27, "interband_onset_eV": null, "reflectance_percent": {"450 nm": 66, "550 nm": 60, "633 nm": 62, "650 nm": 62}, "permittivity_at_633_nm": {"ε1": -6.6, "ε2": 24}, "dip_in_reflectance": {"wavelength_nm": 510, "reflectance_percent": 58}, "interband_ε2": {"0.5 eV": 13, "0.75 eV": 25, "1 eV": 33, "1.25 eV": 51, "1.5 eV": 36, "2 eV": 23, "3 eV": 9.2, "5 eV": 5.3}, "plasmonic_quality_−ε1/ε2_at_633_nm": 0.27, "colour_CIELAB": {"L*": 82, "a*": 3, "b*": -3, "C*": 4}, "sunlight_absorbed_by_an_opaque_piece_percent": 39, "daylight_through_a_10_nm_film_percent": 21, "absorption_of_a_small_sphere_in_water_um2_per_um3": {"400 to 700 nm": 16, "700 to 1350 nm": 3.6}, "mean_interband_ε2_from_800_to_2500_nm": 34}, "structure": {"cell": {"a": 7.719}, "sites": [["La", "4a", 0, 0, 0], ["Y", "4b", 0.5, 0.5, 0.5], ["In", "8c", 0.25, 0.25, 0.25]], "relaxed_in": "r²SCAN", "starting_structure": "a calculated one from the Alexandria database"}, "ground_state": {"method": "r²SCAN", "program": "dft", "energy_above_hull_meV_per_atom": 28, "magnetic_order": "none"}, "notes_on_the_results": {"notes": ["The mean ε₁ first rises through zero at 0.51 eV, but with an ε₂ of 23 that is too damped to count as a plasmon. The lowest zero that is sharp, or has little loss, is the plasmon at 10.27 eV.", "Up to 8 eV, the mean ε₂ of the transitions between bands has local peaks of 52 at 1.2 eV and 8.0 at 5.8 eV. It is already over 1 at 0.3 eV, the lowest energy that is looked at, so no onset is given. A clear window, in which it stays under 1 just above the plasmon, is looked for only where the plasmon lies under 5 eV.", "Between 0.5 and 5 eV, a small sphere of it in water absorbs with its most prominent peak at 4.36 eV, where its cross-section for each volume is 89 μm² per μm³ and ε is −2.3 + 4.9i. The sphere's plasmon needs ε₁ near −3.5 and a small ε₂."]}, "run_times": {"this_property": ["r²SCAN single point with independent-particle optics (4 atoms, 8×8×8 k-mesh, 49 empty bands, k·p interpolation between the k-points): 95 s on 4 vCPUs (AMD EPYC)."]}}